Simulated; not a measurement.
{"formula": "C14H19N3", "space_group": "P2_1", "property": "refractive index and optical absorption", "method": {"name": "r²SCAN+rVV10 by independent particles, moved to HSE06's gap, without excitons, local fields, phonons or spin–orbit coupling", "program": "dft", "known_error": "In our tests on three crystals of molecules or rare-gas atoms the refractive index was 6 to 9% too high, partly because their relaxed cells are denser than the measured ones."}, "notes": ["The onsets rest on HSE06's gap, which is too narrow in such crystals, and leave out excitons, which lower a real edge and so take back much of that error, or reverse it. In our two tests, that gap lay 0.3 and 0.4 eV above the measured edge of absorption.", "Coordinates of k are in the reciprocal axes of the conventional cell.", "The remaining notes are on the crystal's structure and ground state.", "In a crystal of molecules, the gap in r²SCAN+rVV10 was typically 35 to 45% narrower than by G₀W₀ in our tests."], "values": {"refractive_index_at_long_wavelengths": 1.69, "electronic_permittivity": 2.85, "refractive_index_at_589_nm": 1.72, "refractive_index_at_589_nm_by_polarisation": {"at 33° from a": 1.65, "along b": 1.75, "at 38° from c": 1.75}, "birefringence_at_long_wavelengths": 0.089, "birefringence_at_589_nm": 0.097, "abbe_number": 35, "onset_of_direct_absorption_at_1_per_μm_eV": 4.69, "onset_above_band_gap_eV": 0.39, "onset_of_direct_absorption_at_10_per_μm_eV": 5.77, "direct_absorption_at_589_nm_per_μm": 0, "efficiency_of_an_ideal_solar_cell_0.5_μm_thick_by_direct_absorption_percent": 0.0}, "structure": {"cell": {"a": 7.721, "b": 5.772, "c": 13.718, "beta": 94.95}, "sites": [["C", "2a", 0.0046, 0, 0.236], ["C", "2a", 0.133, 0.5588, 0.0498], ["C", "2a", 0.1349, 0.3969, 0.2641], ["C", "2a", 0.1487, 0.5481, 0.4364], ["C", "2a", 0.1761, 0.7911, 0.7874], ["C", "2a", 0.1979, 0.5307, 0.5361], ["C", "2a", 0.1993, 0.3799, 0.3714], ["C", "2a", 0.2602, 0.5845, 0.8067], ["C", "2a", 0.2785, 0.3663, 0.1936], ["C", "2a", 0.2972, 0.3434, 0.5719], ["C", "2a", 0.3015, 0.1946, 0.4081], ["C", "2a", 0.3184, 0.2309, 0.0304], ["C", "2a", 0.3493, 0.1757, 0.5078], ["C", "2a", 0.4144, 0.5585, 0.211], ["H", "2a", 0.0451, 0.6407, 0.0975], ["H", "2a", 0.0683, 0.6924, 0.4091], ["H", "2a", 0.0587, 0.5212, 0.9803], ["H", "2a", 0.0746, 0.5662, 0.2517], ["H", "2a", 0.1256, 0.9106, 0.2541], ["H", "2a", 0.1582, 0.6632, 0.5856], ["H", "2a", 0.2152, 0.9707, 0.7907], ["H", "2a", 0.2345, 0.6852, 0.0345], ["H", "2a", 0.2523, 0.2107, 0.9573], ["H", "2a", 0.3323, 0.3286, 0.6498], ["H", "2a", 0.3428, 0.2002, 0.2111], ["H", "2a", 0.3454, 0.0624, 0.3596], ["H", "2a", 0.3526, 0.0588, 0.0593], ["H", "2a", 0.3535, 0.7298, 0.2075], ["H", "2a", 0.3949, 0.5563, 0.8317], ["H", "2a", 0.4279, 0.0298, 0.5348], ["H", "2a", 0.4405, 0.327, 0.0226], ["H", "2a", 0.4865, 0.5399, 0.2825], ["H", "2a", 0.5073, 0.5534, 0.1554], ["N", "2a", 0.0069, 0.7331, 0.7598], ["N", "2a", 0.1462, 0.4028, 0.792], ["N", "2a", 0.2027, 0.3445, 0.0929]], "relaxed_in": "r²SCAN+rVV10", "starting_structure": "a measured one from the Crystallography Open Database"}, "ground_state": {"method": "r²SCAN+rVV10", "program": "dft", "energy_above_hull_meV_per_atom": 158, "magnetic_order": "none"}, "notes_on_the_results": {"notes": ["Every transition is moved up by 1.08 eV, which makes the least direct gap 4.38 eV, as in HSE06. The band gap in HSE06 is 4.30 eV, and without phonons nothing is absorbed between the two.", "The transition across r²SCAN+rVV10's least direct gap, at a point near k = (0.18, 0, −0.11), is forbidden or nearly so: its Kane energy 2|p|²/m is under 0.01 eV. The first transition at that point whose mean Kane energy is 1 eV or more lies 1.77 eV higher.", "Direct absorption that is under 1 per μm, but can still matter in a thick piece, begins at the least direct gap of 4.38 eV.", "Some polarisation reaches 1 per μm at 4.65 eV, and at 5.45 eV all of them do, a spread of 0.80 eV. The first polarisation lies nearly perpendicular to the ab plane and the last at 3° from a, 90° apart. In between, the strongest absorption falls back to 0.22 per μm, at 4.92 eV.", "Up to 11 eV, the mean ε₂, smoothed by 0.1 eV, has peaks of 5.8 at 6.4 eV, 1.8 at 7.1 eV, 1.8 at 7.6 eV and 0.98 at 8.2 eV.", "The remaining notes are on the crystal's structure and ground state.", "Its volume ends 6% smaller than in the measured structure from which it began. The calculation leaves out thermal and zero-point expansion."]}, "run_times": {"this_property": ["HSE06 single point with band energies (72 atoms, 12 k-points, bands at 7 k-points): 1.7 min on 16 vCPUs (Intel Xeon).", "r²SCAN+rVV10 single point with independent-particle optics (72 atoms, 32 k-points, 16-point k-mesh for the optics, 249 bands, k·p interpolation between the k-points): 83 s on 16 vCPUs (Intel Xeon).", "r²SCAN+rVV10 single point with independent-particle optics (72 atoms, 32 k-points, 1 k-point for the optics, 97 empty bands): 49 s on 16 vCPUs (Intel Xeon).", "Together these used 63 vCPU-minutes."]}}